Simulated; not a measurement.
{"conductor": "Re (hcp)", "space_group": "P6_3/mmc (194)", "shape": "a free-standing wire along [10-10]", "atoms_in_the_bare_cut's_repeat": "Re28", "nominal_diameter_nm_at_r²SCAN's_lattice": 1.05, "series": ["The wires of Re (hcp) along [10-10]"], "about": "The ballistic conductance counts the channels that are open along the current, with the atoms at rest. It's the most that this perfect periodic structure could pass, with ideal contacts, and isn't a resistivity: a real line conducts far less once it's longer than a mean free path, and roughness can scatter its surface's states most.", "method": "Plane-wave PAW DFT in VASP, in r²SCAN, PBEsol, RPBE and PBEsol+SOC, at 450 eV, with the datasets Re, about 11 Å of vacuum and no dipole correction. The structure is r²SCAN's, and in PBEsol and RPBE it's scaled evenly to that method's own bulk volume, without being relaxed again. PBEsol+SOC adds spin–orbit coupling to PBEsol's converged potential, without further self-consistency. The self-consistent run, which gives the work function, has a Gaussian smearing of 0.06 eV, and k-points that span 60 Å or more. In its fixed potential we took the bands and their slopes at 42 k-points in r²SCAN, on a mesh that is 3 times as fine near the Fermi level. Our own script then continued each level linearly across its cell of that mesh, found the chemical potential at 300 K, and averaged the number of open channels over the electrons' energies. The bulk's values are calculated likewise, along the same direction. The nominal diameter and cross-section are those of a cylinder that holds the conductor's atoms at the bulk's mean volume for an atom. The excess energy is at 0 K, over as much of the bulk crystal as its atoms make. 1 fΩ m² is 10⁻¹⁵ Ω m², and one quantum is 77.5 µS.", "structure_found_by": "Of the round cuts of about this diameter through the crystal, we took the one that breaks the fewest bonds for its girth, by a count of bonds and not by DFT. It keeps r²SCAN's bulk lattice along its axis, in the shortest repeat. PBEsol relaxed all its atoms, both as cut and from a shaken start with no symmetry. The shaken one ended no lower, to within 9 meV, so r²SCAN then relaxed the other. Longer repeats and other packings weren't searched, so it needn't be the lowest form, and a real wire might reconstruct or break up. r²SCAN's relaxation has 0.1 eV of smearing, and k-points that span 80 Å or more. With those it also tried a start with parallel moments and one with mixed signs. The cell is 0.034 eV lower with moments, so it was relaxed again with them, and the other methods start from those. Each method's final run also started from larger moments, whose state is taken, with no further relaxation, if it's over 3 meV lower. r²SCAN was also searched again with its final run's settings, from parallel and mixed moments, and the lowest settled state is taken if it's over 3 meV lower, in that method alone and with no further relaxation. Another magnetic order may be lower still.", "tests": "Our sums gave free electrons' exact conductance within 1% in one, two and three dimensions, but they can miscount at a node or a small gap, usually upwards, unless the mesh there is very fine. Several metals' bulk conductances are within about 1% of those that a second code, our DFT code, gave by another method, and CoSi's and CuAl2's within 3%. A finer mesh moved most tested bulks' by at most about 1%. In six wires, of Cu, Ru, Mo, NiAl, CoSi and NbAs, a cutoff of 600 eV, 5 Å more vacuum or denser k-points in the self-consistent run moved r²SCAN's conductance by at most 1.3%, its excess energy by 0.2% and its work function by 0.09 eV (2%). Two other settings matter more. ", "lab_check": "The conductance hasn't been checked against measurements. The work functions missed our check, on 24 clean faces of ten elements, in films of 1.5 nm or more, against Derry, Kern and Worth's recommended values (as arXiv:1902.07811 quotes them). On average r²SCAN's were 0.28 eV (5.9%) off, PBEsol's 0.20 eV (4.2%) and RPBE's 0.41 eV (8.7%), mostly too low, where our mark was 5%. Their changes between faces were 38 to 43% off, against a mark of 35%, though about 89% had the right sign.", "doubts": ["Some of these results are doubtful; see the notes after them."], "results": {"r²SCAN": {"ballistic_conductance_along": {"[10-10]": {"in_quanta_of_2e2_over_h": 5.94, "per_area_of_the_cross_section_per_fOhm_m2": 0.534, "the_bulk's_per_fOhm_m2": 1.11, "over_the_bulk's": 0.48, "quanta_with_the_chemical_potential_shifted_by_eV": {"-0.2": 6.31, "-0.1": 5.39, "+0.1": 5.82, "+0.2": 6.31}, "percent_in_the_up_spin": 52, "conductivity_over_the_bulk's_if_all_states_had_one_lifetime": 0.197}}, "density_of_states_at_the_chemical_potential_per_eV_and_atom_of_the_conductor": 0.834, "the_bulk's_density_of_states": 0.708, "work_function_eV": 4.5, "excess_energy_eV_per_atom": 1.238, "excess_energy_per_nominal_surface_J_m2": 3.53, "moments_in_the_atoms'_spheres_muB": {"least": 0.0, "most": 0.33, "sum": 2.44}}, "PBEsol": {"lengths_scaled_by": 0.9967, "ballistic_conductance_along": {"[10-10]": {"in_quanta_of_2e2_over_h": 8.09, "per_area_of_the_cross_section_per_fOhm_m2": 0.732, "the_bulk's_per_fOhm_m2": 1.16, "over_the_bulk's": 0.633, "quanta_with_the_chemical_potential_shifted_by_eV": {"-0.2": 5.23, "-0.1": 5.89, "+0.1": 8.21, "+0.2": 6.09}, "conductivity_over_the_bulk's_if_all_states_had_one_lifetime": 0.25}}, "density_of_states_at_the_chemical_potential_per_eV_and_atom_of_the_conductor": 1.18, "the_bulk's_density_of_states": 0.742, "work_function_eV": 4.54, "excess_energy_eV_per_atom": 1.304, "excess_energy_per_nominal_surface_J_m2": 3.75, "moments_in_the_atoms'_spheres_muB": "none"}, "RPBE": {"lengths_scaled_by": 1.0086, "ballistic_conductance_along": {"[10-10]": {"in_quanta_of_2e2_over_h": 7.97, "per_area_of_the_cross_section_per_fOhm_m2": 0.704, "the_bulk's_per_fOhm_m2": 1.1, "over_the_bulk's": 0.639, "quanta_with_the_chemical_potential_shifted_by_eV": {"-0.2": 5.29, "-0.1": 5.81, "+0.1": 8.15, "+0.2": 6.06}, "conductivity_over_the_bulk's_if_all_states_had_one_lifetime": 0.251}}, "density_of_states_at_the_chemical_potential_per_eV_and_atom_of_the_conductor": 1.22, "the_bulk's_density_of_states": 0.775, "work_function_eV": 4.31, "excess_energy_eV_per_atom": 1.106, "excess_energy_per_nominal_surface_J_m2": 3.1, "moments_in_the_atoms'_spheres_muB": "none"}, "PBEsol+SOC": {"lengths_scaled_by": 0.9967, "ballistic_conductance_along": {"[10-10]": {"in_quanta_of_2e2_over_h": 5.86, "per_area_of_the_cross_section_per_fOhm_m2": 0.531, "the_bulk's_per_fOhm_m2": 0.974, "over_the_bulk's": 0.545, "quanta_with_the_chemical_potential_shifted_by_eV": {"-0.2": 3.77, "-0.1": 4.77, "+0.1": 5.9, "+0.2": 5.15}, "conductivity_over_the_bulk's_if_all_states_had_one_lifetime": 0.194}}, "density_of_states_at_the_chemical_potential_per_eV_and_atom_of_the_conductor": 1.02, "the_bulk's_density_of_states": 0.667}}, "agreement_on_the_conductance_per_area": {"[10-10]": {"range_across_methods_as_percent_of_their_mean": 32, "it_is": "below the bulk's in every method"}}, "inside_the_wire": {"about": "In r²SCAN. The shares of the conductance along [10-10] weigh each state by its projections on the atoms' spheres, which favour d orbitals.", "a_bond_joins_atoms_of_the_ideal_cut_within_A": 3.29, "percent_of_the_bulk's_bonds_lost": 25, "mean_change_in_a_bond's_length_percent": -2.2, "widest_distance_across_between_nuclei_A": 9.5, "percent_of_atoms_that_lost_a_bond": 71, "percent_of_the_conductance_on_those": 77}, "structure_in_r²SCAN": {"repeat_A": [[4.7774, 0.0, 0.0]], "currents'_directions": {"[10-10]": [1.0, 0.0, 0.0]}, "atoms_A": [["Re", 3.192, 4.515, 7.885], ["Re", 1.586, 4.515, 10.215], ["Re", 3.974, 5.935, 10.215], ["Re", 0.803, 5.935, 7.885], ["Re", 0.807, 3.215, 7.919], ["Re", 3.97, 3.215, 10.181], ["Re", 1.582, 7.235, 10.181], ["Re", 3.196, 7.235, 7.919], ["Re", 3.167, 1.775, 7.921], ["Re", 1.611, 1.775, 10.178], ["Re", 3.198, 4.541, 12.285], ["Re", 1.579, 4.541, 5.815], ["Re", 3.968, 5.909, 5.815], ["Re", 0.81, 5.91, 12.285], ["Re", 0.869, 3.12, 12.248], ["Re", 3.909, 3.12, 5.852], ["Re", 3.999, 8.675, 10.178], ["Re", 0.778, 8.675, 7.922], ["Re", 1.52, 7.33, 5.852], ["Re", 3.257, 7.33, 12.247], ["Re", 3.194, 1.902, 12.178], ["Re", 1.583, 1.902, 5.922], ["Re", 0.542, 0.62, 7.925], ["Re", 4.236, 0.62, 10.175], ["Re", 3.972, 8.548, 5.923], ["Re", 0.805, 8.548, 12.177], ["Re", 1.847, 9.83, 10.175], ["Re", 2.93, 9.83, 7.925]], "their_moments_muB": [0.01, 0.01, 0.01, 0.01, 0.02, 0.02, 0.02, 0.02, 0.0, 0.0, 0.03, 0.03, 0.03, 0.03, 0.03, 0.03, 0.0, 0.0, 0.03, 0.03, 0.17, 0.17, 0.3, 0.3, 0.17, 0.17, 0.3, 0.3]}, "notes_on_the_results": {"doubts": ["It has moments in r²SCAN, unlike the bulk in these runs. r²SCAN tends to overestimate a metal's moments, so they may be too large or spurious.", "The methods differ by over half on the largest moment, which is part of their spread."]}, "run_times": ["r²SCAN relaxation of a bulk crystal, in VASP, 2 runs (2 atoms): 23 to 32 s each on 16 vCPUs (AMD EPYC).", "r²SCAN bands of a bulk crystal, in VASP (2 atoms): 216 s on 16 vCPUs (AMD EPYC).", "PBEsol relaxation of a bulk crystal, in VASP, 2 runs (2 atoms): 10 to 29 s each on 16 vCPUs (AMD EPYC).", "PBEsol bands of a bulk crystal, in VASP (2 atoms): 91 s on 16 vCPUs (Intel Xeon).", "RPBE relaxation of a bulk crystal, in VASP, 2 runs (2 atoms): 10 to 31 s each on 16 vCPUs (AMD EPYC, Intel Xeon).", "RPBE bands of a bulk crystal, in VASP (2 atoms): 67 s on 16 vCPUs (AMD EPYC).", "PBEsol bands with spin–orbit coupling of a bulk crystal, in VASP (2 atoms): 320 s on 16 vCPUs (Intel Xeon).", "PBEsol relaxation of a wire, in VASP, 2 runs (28 atoms): 688 to 1,073 s each on 32 vCPUs (AMD EPYC, Intel Xeon).", "r²SCAN relaxation of a wire, in VASP, 2 runs (28 atoms): 1,167 to 3,605 s each on 32 vCPUs (AMD EPYC).", "r²SCAN single point of a wire, in VASP, 5 runs (28 atoms): 1,342 to 2,923 s each on 32 vCPUs (AMD EPYC, Intel Xeon).", "r²SCAN bands of a wire, in VASP (28 atoms): 8,791 s on 32 vCPUs (AMD EPYC).", "r²SCAN single point of a bulk crystal, in VASP (2 atoms): 48 s on 16 vCPUs (AMD EPYC).", "PBEsol bands of a wire, in VASP (28 atoms): 4,366 s on 32 vCPUs (AMD EPYC).", "PBEsol single point of a wire, in VASP (28 atoms): 793 s on 32 vCPUs (AMD EPYC).", "PBEsol single point of a bulk crystal, in VASP (2 atoms): 50 s on 16 vCPUs (AMD EPYC).", "RPBE bands of a wire, in VASP (28 atoms): 4,829 s on 32 vCPUs (AMD EPYC).", "RPBE single point of a wire, in VASP (28 atoms): 737 s on 32 vCPUs (AMD EPYC).", "RPBE single point of a bulk crystal, in VASP (2 atoms): 29 s on 16 vCPUs (Intel Xeon).", "PBEsol bands with spin–orbit coupling of a wire, in VASP (28 atoms): 13,400 s on 32 vCPUs (AMD EPYC)."]}